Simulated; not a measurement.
{"formula": "Ta3Mo13", "space_group": "Amm2", "property": "optical response and colour of a metal", "method": {"name": "r²SCAN", "program": "dft", "known_error": "In our tests on 21 metals, its reflectance near 633 nm missed the measured one by 4 percentage points in the median, but by 19 to 28 in copper, TiN and AuAl₂, and in an earlier test by 38 in VN."}, "notes": ["The spectrum is that of independent particles, without local fields or spin–orbit coupling. The free electrons' damping isn't calculated, but taken as 0.1 eV. The transitions between bands are smeared by 0.1 eV, and their lifetimes, which would smooth peaks and dips, are left out.", "A reflectance is a flat surface's at normal incidence, and the colour is that of its mirror reflection in daylight. They and ε are means over polarisations. The film is free-standing and has that mean ε, and the sunlight is AM1.5G. The sphere is far smaller than the wavelength, and a value for a range is a mean over photon energy.", "The lowest plasmon is taken as the first energy at which ε₁ rises through zero with an ε₂ under 2, or under 5 if that zero is sharp. The strongest peak of energy loss can lie far higher. Over 8 eV ε₁ often grazes zero, so the plasmon can be many eV wide, and another zero could have counted. Its energy hasn't been tested against measurement."], "structure": {"cell": {"a": 6.354, "b": 8.971, "c": 8.997}, "sites": [["Ta", "2a", 0, 0, 0], ["Ta", "4c", 0.2519, 0, 0.2568], ["Mo", "2a", 0, 0, 0.508], ["Mo", "2b", 0.5, 0, 0.0025], ["Mo", "2b", 0.5, 0, 0.5082], ["Mo", "4c", 0.2516, 0, 0.7527], ["Mo", "4d", 0, 0.2478, 0.7547], ["Mo", "4e", 0.5, 0.2471, 0.755], ["Mo", "8f", 0.2514, 0.2489, 0.5046]], "relaxed_in": "r²SCAN", "starting_structure": "a calculated one from the Alexandria database"}, "values": {"unscreened_plasma_energy_of_free_electrons_eV": 6.62, "least_unscreened_plasma_energy_over_polarisations_eV": 6.55, "polarisation_of_plasmon_and_onset": "none, as they are those of the mean ε", "lowest_plasmon_eV": 11.05, "interband_onset_eV": null, "reflectance_percent": {"450 nm": 59, "550 nm": 59, "633 nm": 60, "650 nm": 61}, "permittivity_at_633_nm": {"ε1": -0.62, "ε2": 30}, "interband_ε2": {"0.5 eV": 50, "0.75 eV": 29, "1 eV": 26, "1.25 eV": 32, "1.5 eV": 34, "2 eV": 29, "3 eV": 23, "5 eV": 19}, "plasmonic_quality_−ε1/ε2_at_633_nm": 0.02, "colour_CIELAB": {"L*": 82, "a*": 0, "b*": 0, "C*": 1}, "sunlight_absorbed_by_an_opaque_piece_percent": 34, "daylight_through_a_10_nm_film_percent": 14, "width_of_hyperbolic_range_eV": 0.0, "absorption_of_a_small_sphere_in_water_um2_per_um3": {"400 to 700 nm": 9.7, "700 to 1350 nm": 4.0}, "mean_interband_ε2_from_800_to_2500_nm": 32}, "ground_state": {"method": "r²SCAN", "program": "dft", "energy_above_hull_meV_per_atom": 18, "magnetic_order": "none"}, "notes_on_the_results": {"notes": ["The free electrons' plasma energy is 6.62 eV (6.6 along a, 6.6 along b and 6.7 along c). The mean ε₁ first rises through zero at 2.08 eV, but with an ε₂ of 30 that is too damped to count as a plasmon. The lowest zero that is sharp, or has little loss, is the plasmon at 11.05 eV.", "Up to 8 eV, the mean ε₂ of the transitions between bands has a local peak of 34 at 1.4 eV. It is already over 1 at 0.3 eV, the lowest energy that is looked at, so no onset is given. A clear window, in which it stays under 1 just above the plasmon, is looked for only where the plasmon lies under 5 eV.", "The absorption of a small sphere of it in water has no strong, clear peak between 0.5 and 5 eV, but rises to 25 μm² per μm³ by 5 eV. The sphere's plasmon needs ε₁ near −3.5 and a small ε₂.", "From 2.05 eV to 2.50 eV, ε₁ is negative for one polarisation and positive for another, and that is the widest of several such stretches. But to count as hyperbolic it has to be larger in size than ε₂ in both, and no such range is 0.05 eV wide. Within that stretch it comes nearest at 2.42 eV, where ε is −0.76 + 28i along a, −0.70 + 29i along b and 0.78 + 28i along c.", "The remaining notes are on the crystal's structure and ground state.", "Another structure of this formula, one from Alexandria in space group Amm2 too but with its atoms arranged differently, lies 8 meV per atom below the crystal."]}, "run_times": {"this_property": ["r²SCAN single point with independent-particle optics (16 atoms, 250 k-points, 269 bands, k·p interpolation between the k-points): 76 s on 16 vCPUs (AMD EPYC)."]}}